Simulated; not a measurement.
{"formula": "WO(P2O7)", "space_group": "Pnma", "property": "Seebeck coefficient against doping and temperature", "of": {"carriers": "electrons"}, "method": {"name": "Boltzmann equation at a constant relaxation time, on HSE06's bands with spin–orbit coupling, as our own script fitted them to its levels and r²SCAN's", "program": "The DFT code and BoltzTraP2 26.3.1", "known_error": "In our only tests with gaps over 1 eV in r²SCAN, on three oxides and TiCoSb, whose gaps reach 2.2 eV, it fell short of all 14 measured coefficients, typically by a third. Our checks add no k-points between the lines that a note describes, so a value can occasionally be off by several times what they show, above all where many bands cross near an edge, as in a supercell."}, "notes": ["Each mass is that of one parabolic band with as many electrons and the same conductivity or Seebeck coefficient.", "While one sign of carrier conducts, the coefficient depends on how the relaxation time changes with energy, and not on its length. The second set of values has scattering in proportion to the density of states, which in doped crystals missed measurements by more, nearly always falling short, and sometimes had the wrong sign.", "The highest power factor is sought among the dopings of 10¹⁷ to 10²¹ per cm³ that give the coefficient the carriers' own sign, and leave the Fermi level within 0.5 eV of the gap.", "Doping only moves the Fermi level in the static crystal's bands, which is crude at 10²¹ per cm³. Phonon drag and polarons are left out, and whether the crystal can be so doped or so heated isn't calculated.", "The remaining notes are on the crystal's structure and ground state.", "A real form can lie above another if it is made at high pressure or temperature. DFT can also misrank two forms, as r²SCAN puts rutile above anatase, and hcp Co above bcc.", "The gap in r²SCAN+rVV10 is typically 20 to 30% too narrow, by our tests."], "caution": "Some of these results are doubtful; see the notes after them.", "structure": {"cell": {"a": 16.354, "b": 5.164, "c": 6.64}, "sites": [["W", "4c", 0.1254, 0.25, 0.1158], ["P", "4c", 0.3333, 0.25, 0.2854], ["P", "4c", 0.4254, 0.25, 0.9001], ["O", "4c", 0.0131, 0.25, 0.6371], ["O", "4c", 0.0243, 0.25, 0.0697], ["O", "4c", 0.2546, 0.25, 0.173], ["O", "4c", 0.4065, 0.25, 0.134], ["O", "8d", 0.1248, 0.5143, 0.318], ["O", "8d", 0.1556, 0.5104, 0.9171]], "relaxed_in": "r²SCAN+rVV10", "starting_structure": "a calculated one from the Materials Project"}, "values": {"net_doping_per_cm3": [1e+18, 1e+19, 1e+20, 1e+21], "seebeck_coefficient_microvolt_per_K": {"300 K": [-708, -510, -313, -121], "600 K": [-757, -558, -360, -156], "900 K": [-776, -578, -379, -174]}, "seebeck_coefficient_with_scattering_by_density_of_states_microvolt_per_K": {"300 K": [-683, -486, -295, -144], "600 K": [-776, -577, -380, -184], "900 K": [-800, -602, -403, -200]}, "seebeck_coefficient_by_axis_microvolt_per_K": {"a": {"300 K": [null, null, null, null], "600 K": [null, null, null, null], "900 K": [null, null, null, null]}, "b": {"300 K": [-710, -512, -315, -122], "600 K": [-758, -559, -360, -157], "900 K": [-777, -578, -379, -175]}, "c": {"300 K": [null, null, null, null], "600 K": [null, null, null, null], "900 K": [null, null, null, null]}}, "conductivity_over_relaxation_time_1e18_per_ohm_m_s": {"300 K": [0.02, 0.2, 2.0, 19], "600 K": [0.019, 0.19, 1.9, 18], "900 K": [0.018, 0.18, 1.8, 17]}, "conductivity_over_relaxation_time_by_axis_1e18_per_ohm_m_s": {"a": {"300 K": [null, null, null, null], "600 K": [null, null, null, null], "900 K": [null, null, null, null]}, "b": {"300 K": [0.058, 0.58, 5.8, 57], "600 K": [0.055, 0.55, 5.5, 54], "900 K": [0.053, 0.53, 5.3, 51]}, "c": {"300 K": [null, null, null, null], "600 K": [null, null, null, null], "900 K": [null, null, null, null]}}, "fermi_level_above_the_conduction_band_bottom_eV": {"300 K": [-0.15, -0.09, -0.03, 0.06], "600 K": [-0.35, -0.23, -0.1, 0.04], "900 K": [-0.55, -0.37, -0.19, 0.01]}, "conductivity_mass_in_electron_masses": {"300 K": [1.4, 1.4, 1.4, 1.5], "600 K": [1.5, 1.5, 1.5, 1.6], "900 K": [1.6, 1.6, 1.6, 1.6]}, "seebeck_mass_in_electron_masses": {"300 K": [5.3, 5.3, 5.2, 4.6], "600 K": [3.8, 3.8, 3.8, 3.2], "900 K": [3.0, 3.0, 2.9, 2.6]}, "highest_power_factor_over_relaxation_time_1e10_W_per_m_K2_s": {"300 K": 31, "600 K": 46, "900 K": 53}, "doping_at_that_power_factor_per_cm3": {"300 K": 6e+20, "600 K": 7e+20, "900 K": 9e+20}, "seebeck_coefficient_at_that_power_factor_microvolt_per_K": {"300 K": -170, "600 K": -184, "900 K": -189}, "gap_of_these_bands_eV": 3.62}, "ground_state": {"method": "r²SCAN+rVV10", "program": "dft", "energy_above_hull_meV_per_atom": 14, "magnetic_order": "none"}, "notes_on_the_results": {"notes": ["The bands are r²SCAN's, corrected by a fit to HSE06's own levels at 35 k-points. Near the edges the fit misses a point that is left out of it by about 1 meV, on average.", "The bands have a gap of 3.62 eV, against a gap of 2.52 eV in r²SCAN with spin–orbit coupling.", "The sums count the calculated bands' states within 1.2 eV of the band edges, with BoltzTraP2's limit on the Fermi function's argument (fd._FD_XMAX) set to 60. For the second set, our script finds the mean squared velocity at each energy in bins of 0.005 meV, on up to eight randomly shifted k-meshes.", "BoltzTraP2 interpolated the bands from 432 k-points that symmetry leaves distinct, and misses further points near the edges by about 1 meV. The crystal's lattice planes lie up to 16.4 Å apart, so each k-point near a band edge was put on a line of 16 across the zone, at right angles to those planes. As a check, the sums were repeated with lines of half as many, and with a Fourier series that is smoother from one line to the next, each time with other random shifts. That changes the given tables of Seebeck coefficients and conductivities by 3% or less, with a coefficient's size taken as at least 86 μV/K and at most 500. The values along an axis are null wherever it conducts under 2% as well as the best, since the fit's errors of a few meV can exceed the bands' own dispersion along it.", "The values without an axis are for grains of all orientations side by side. It can conduct under 5% as well along a and along c as it does at best, so the coefficient there is of little use.", "The remaining notes are on the crystal's structure and ground state.", "The crystal lies 14 meV per atom above another structure of this formula, one from the Materials Project in space group C2/m."]}, "run_times": {"this_property": ["r²SCAN single point (44 atoms, 18 k-points): 23 s on 4 vCPUs (AMD EPYC).", "r²SCAN single point (44 atoms, 72 k-points): 15 s on 16 vCPUs (AMD EPYC).", "r²SCAN single point with band energies (44 atoms, 18 k-points, bands at 48 k-points): 21 s on 16 vCPUs (AMD EPYC).", "r²SCAN single point with band energies (44 atoms, 18 k-points, bands at 4 k-points): 22 s on 4 vCPUs (AMD EPYC).", "r²SCAN+SOC single point with band energies, 7 runs (44 atoms, 18 k-points): from 21 s (bands at 5 k-points) to 95 s (bands at 22 k-points) on 16 vCPUs, summing to 7.2 min.", "Gaussian-process model of a hybrid's correction to the bands, 3 runs: 1 to 2 s each on 4 vCPUs (AMD EPYC), summing to 5 s.", "HSE06+SOC single point with band energies, 5 runs (44 atoms, 8 k-points, bands at 6 k-points, light settings): 1.7 to 3.1 min each on 32 vCPUs, summing to 12 min.", "r²SCAN+SOC single point with band energies, 5 runs (44 atoms, 18 k-points, bands at 53 k-points): 92 s to 2.3 min each on 16 vCPUs (Intel Xeon), summing to 10 min.", "BoltzTraP2, band interpolation and Boltzmann transport, 3 runs (44 atoms, 21 bands): from 18 s (228 irreducible k-points) to 34 s (432 irreducible k-points) on 4 vCPUs (AMD EPYC), summing to 72 s.", "Together these used 11 vCPU-hours."]}}